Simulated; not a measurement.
{"formula": "FeRh6Ga", "space_group": "C2/m", "property": "magnetocrystalline anisotropy and orbital moments", "method": {"name": "r²SCAN with spin–orbit coupling, in the projected form, by second variation, summed by tetrahedra", "program": "dft", "known_error": "On 20 ferromagnetic metals in our tests, given their measured structures and orders, it had the measured easy direction for 16 and the anisotropy constant within a factor of two for 10, but another order can reverse its sign. r²SCAN has no unique form for spins that can tilt. On 60 random magnets with small cells, in the DFT code but with smearing, older PAW data and coarser k-meshes, the spin–orbit part in its multicollinear form, which we trust less, differed from the projected form's by a median of 21%, and had the other sign for 6. In the projected form, second variation came within 10% of self-consistent runs for 56 of the 58 of those that had both."}, "notes": ["The anisotropy is for 0 K, and includes the dipolar energy. We haven't tested the orbital moments against measurements.", "An element's sites are numbered as they come in the structure.", "The remaining notes are on the crystal's structure and ground state.", "r²SCAN puts the magnetic metals Cr, Fe and Co too low in energy beside many of their compounds, so one that has been made can seem unstable, most of all where that element is among its competing phases.", "r²SCAN can give a metal moments that are too large, or that the real one lacks, and can choose the wrong order."], "structure": {"cell": {"a": 8.401, "b": 3.814, "c": 7.63, "beta": 117.05}, "sites": [["Fe", "2a", 0, 0, 0], ["Rh", "4i", 0.2488, 0, 0.8756], ["Rh", "4i", 0.2506, 0, 0.3739], ["Rh", "4i", 0.4988, 0, 0.7547], ["Ga", "2c", 0, 0, 0.5]], "relaxed_in": "r²SCAN", "starting_structure": "a calculated one from the Alexandria database"}, "values": {"anisotropy_constant_MJ_per_m3": 0.43, "anisotropy_energy_meV_per_magnetic_atom": 0.29, "easy_axis": "b", "hard_axis": "[1 0 0.62]", "direction_is_clear_of_the_k_point_error": true, "orbital_moments_μB": {"spins along b": {"Fe": 0.056, "Rh1": 0.009, "Rh2": 0.005, "Rh3": 0.01}, "spins along [−0.13 0 1]": {"Fe": 0.06, "Rh1": 0.012, "Rh2": 0.004, "Rh3": 0.008}}}, "ground_state": {"method": "r²SCAN", "program": "dft", "energy_above_hull_meV_per_atom": 55, "magnetic_order": "antiferromagnetic"}, "notes_on_the_results": {"notes": ["In the calculated order, spins are parallel out to 4.61 Å, and opposed in half of the Fe–Fe pairs at 7.10 Å and in half at 7.63 Å. The real crystal's pattern can be another.", "Spin–orbit coupling is added to the collinear state by second variation. In r²SCAN the spin moments within atomic spheres are Fe ±3.37, Rh1 ±0.22, Rh2 ±0.06, Rh3 ±0.18 μB.", "The easiest direction is b. Spins along [−0.13 0 1] cost 0.295 meV per magnetic atom more, and along [1 0 0.62], the hardest, 0.617. The barrier between the first two is K = 0.43 MJ/m³, to within about 0.04 from the k-points and how they are summed.", "In meV per magnetic atom, the energy along [−0.13 0 1] less that along b is made of +0.203 from spin–orbit coupling in second variation with smearing, +0.026 from removing the smearing and +0.066 from the dipolar fields between the atoms (without a sample's shape). Half the change in each element's spin–orbit energy is Fe −0.080, Rh +0.248, Ga +0.002. That splits what two elements cause together equally between them, and would add up to the first part if second order were exact.", "Orbital moments are means over a site's atoms, projected on orthogonalised (Löwdin) atomic orbitals, in second variation, and positive where parallel to the atom's spin.", "The dipolar part is summed over the spin density of the run without spin–orbit coupling. It leaves out each atom's field on itself, taking an atom to be all the points that lie nearest to it.", "In its projected form, r²SCAN sees the spin density only along the direction that is being tested, so a tilt of the spins away from that direction has no exchange field.", "The finest k-mesh has 1,800 points. The directions' energies are summed on it by tetrahedra, which have no smearing but converge more slowly with the k-mesh. The density, the spin and orbital moments and the elements' shares have a Gaussian smearing of 0.1 eV. The PAW data and the cutoff, of 561 eV, are the defaults of the DFT code."]}, "run_times": {"this_property": ["r²SCAN single point (16 atoms, 225 k-points, spin-polarised): 43 s on 8 vCPUs (Intel Xeon).", "NumPy and SciPy, dipolar sum over the spin density: 5 s on 8 vCPUs (Intel Xeon).", "r²SCAN single point with force-theorem magnetic anisotropy, continued from the converged state (16 atoms, 225 k-points, 1,800-point k-mesh for the non-self-consistent bands, spin-polarised): 12 min on 8 vCPUs (Intel Xeon).", "Together these used 1.8 vCPU-hours."]}}